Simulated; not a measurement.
{"formula": "ZnGaAl2", "space_group": "P6_3/mmc", "property": "optical response and colour of a metal", "method": {"name": "r²SCAN", "program": "dft", "known_error": "In our tests on 21 metals, its reflectance near 633 nm missed the measured one by 4 percentage points in the median, but by 19 to 28 in copper, TiN and AuAl₂, and in an earlier test by 38 in VN."}, "notes": ["The spectrum is that of independent particles, without local fields or spin–orbit coupling. The free electrons' damping isn't calculated, but taken as 0.1 eV. The transitions between bands are smeared by 0.1 eV, and their lifetimes, which would smooth peaks and dips, are left out.", "A reflectance is a flat surface's at normal incidence, and the colour is that of its mirror reflection in daylight. They and ε are means over polarisations. The film is free-standing and has that mean ε, and the sunlight is AM1.5G. The sphere is far smaller than the wavelength, and a value for a range is a mean over photon energy.", "The lowest plasmon is taken as the first energy at which ε₁ rises through zero with an ε₂ under 2, or under 5 if that zero is sharp. The strongest peak of energy loss can lie far higher. Over 8 eV ε₁ often grazes zero, so the plasmon can be many eV wide, and another zero could have counted. Its energy hasn't been tested against measurement."], "values": {"unscreened_plasma_energy_of_free_electrons_eV": 9.97, "least_unscreened_plasma_energy_over_polarisations_eV": 9.6, "polarisation_of_plasmon_and_onset": "none, as they are those of the mean ε", "lowest_plasmon_eV": 14.89, "interband_onset_eV": null, "reflectance_percent": {"450 nm": 90, "550 nm": 90, "633 nm": 90, "650 nm": 90}, "permittivity_at_633_nm": {"ε1": -56, "ε2": 26}, "interband_ε2": {"0.5 eV": 152, "0.75 eV": 218, "1 eV": 113, "1.25 eV": 88, "1.5 eV": 47, "2 eV": 24, "3 eV": 6.7, "5 eV": 1.3}, "plasmonic_quality_−ε1/ε2_at_633_nm": 2.1, "colour_CIELAB": {"L*": 96, "a*": 0, "b*": 0, "C*": 0}, "sunlight_absorbed_by_an_opaque_piece_percent": 10, "daylight_through_a_10_nm_film_percent": 8, "width_of_hyperbolic_range_eV": 0.0, "absorption_of_a_small_sphere_in_water_um2_per_um3": {"400 to 700 nm": 2.6, "700 to 1350 nm": 0.71}, "mean_interband_ε2_from_800_to_2500_nm": 127}, "structure": {"cell": {"a": 2.861, "c": 17.856}, "sites": [["Zn", "2c", "1/3", "2/3", 0.25], ["Ga", "2a", 0, 0, 0], ["Al", "4f", "1/3", "2/3", 0.6273]], "relaxed_in": "r²SCAN", "starting_structure": "a calculated one from the Alexandria database"}, "ground_state": {"method": "r²SCAN", "program": "dft", "energy_above_hull_meV_per_atom": 62, "magnetic_order": "none"}, "notes_on_the_results": {"notes": ["The free electrons' plasma energy is 9.97 eV (9.6 across c and 10.7 along c). With the transitions between bands, the lowest plasmon lies at 14.89 eV, where the mean ε₁ rises through zero and ε₂, with the free electrons' part, is 0.19.", "Up to 8 eV, the mean ε₂ of the transitions between bands has a local peak of 223 at 0.7 eV. It is already over 1 at 0.3 eV, the lowest energy that is looked at, so no onset is given. A clear window, in which it stays under 1 just above the plasmon, is looked for only where the plasmon lies under 5 eV.", "At 633 nm, depending on the polarisation, it reflects 90% across c and 88% along c, a contrast of 2 points.", "The absorption of a small sphere of it in water has no strong, clear peak between 0.5 and 5 eV, but rises to 22 μm² per μm³ by 5 eV. The sphere's plasmon needs ε₁ near −3.5 and a small ε₂."]}, "run_times": {"this_property": ["r²SCAN single point with independent-particle optics (8 atoms, 675 k-points, 74 bands, k·p interpolation between the k-points): 2.4 min on 4 vCPUs (Intel Xeon)."]}}